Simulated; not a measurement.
{"material": "amorphous In₈₉Sn₆Ga₅ oxide", "family": "amorphous oxide semiconductors", "design": {"base": "In", "second": "Sn", "second_percent": 6, "third": "Ga", "third_percent": 5, "fourth": null, "fourth_percent": 0}, "nominal_atomic_percent": {"Ga": 1.98, "In": 35.18, "O": 60.47, "Sn": 2.37}, "method": "One cell of this glass, which learned potentials quenched from the melt and DFT then relaxed. One cell's values scatter about the glass's. Springs kept the hot anions from pairing. So fast a quench leaves more disorder than a real glass has, and the composition may really crystallise or unmix. VASP then calculated the cells in r²SCAN+rVV10 at one k-point, without spin. A cell counts as relaxed if no force is over 0.15 eV/Å. A learned potential proposes how the ions follow a strain or a field, and directions in which it slides are pinned. That can leave one cell's modulus a fifth too high. The moduli are Voigt's averages, an upper bound. Neighbours are counted within 1.32 times the cation's usual distance to its three nearest anions, and their means are over the cations. The mean bond length averages each kind of bond's median. The formation energy is from the elements' crystals and molecules, whose runs had their own cutoff and k-meshes, with no correction. The electrons' responses are plain r²SCAN's. ε∞ is from our DFT code, by perturbation theory on a 3×3×3 mesh, with the cells as VASP had relaxed them. The ions' part of κ is VASP's, with Born charges from a finite field at one k-point. The spectrum is VASP's, of independent electrons on a 3×3×3 mesh, with the empty bands raised by HSE06's shift. Tauc's line is fitted where α is 30,000 to 200,000 per cm, and no gap is given where it ends well below the cells' lowest transitions. The index is at 633 nm, from our DFT code's ε∞, with that spectrum's dispersion.", "check_against_measurements": {"summary": "Against measurements on dense films and bulk glasses of oxides and oxynitrides, this method's mean error, and its root-mean-square error in a change, were: density 1% low and 5% (45 cases); Young's modulus 18% low and 21% (29 cases); index 1% high and 3% (34 cases); dielectric constant κ 3% low and 37% (76 cases); Tauc gap 13% low and 23% (31 cases, and 1 with no value). Over amorphous materials of all sorts, they were 1% high and 2% for 50 bond lengths, and 1% high and 13% for 53 coordination numbers. No formation energy or thermal conductivity was compared. Those cases had ε∞ from VASP's finite field at one k-point, so the index and κ with our DFT code's ε∞ haven't been compared with measurements.", "properties": {"density": {"bar": "met", "least_change_taken_as_resolved": "12%"}, "Young's modulus": {"bar": "missed, with an error in a change of 21% (23% among films), against a bar of 11% and 64% for predicting no change", "least_change_taken_as_resolved": "26%"}, "refractive index": {"bar": "missed, with an error in a change of 4.1% among films, against a bar of 3.5% and 19% for predicting no change", "least_change_taken_as_resolved": "7%"}, "dielectric constant κ": {"bar": "missed, with an error in a change of 37% (45% among films), against a bar of 15% and 90% for predicting no change", "least_change_taken_as_resolved": "57%"}, "mean bond length": {"bar": "missed, with an error in a change of 2.7% among films, against a bar of 2% and 22% for predicting no change", "least_change_taken_as_resolved": "4%"}, "mean coordination number": {"bar": "missed, with an error in a change of 13% (15% among films), against a bar of 10% and 69% for predicting no change", "least_change_taken_as_resolved": "17%"}}}, "atoms_in_the_cell": {"Ga": 2, "In": 36, "O": 61, "Sn": 2}, "density_g_per_cm3": 6.855, "youngs_modulus_gpa": 103.237, "mean_coordination": 5.6, "mean_bond_length_angstrom": 2.152, "formation_energy_ev_per_atom": -1.786, "static_dielectric_constant": 17.528, "refractive_index": 2.215, "bulk_modulus_gpa": 102.318, "shear_modulus_gpa": 38.757, "electronic_dielectric_constant": 4.554, "hse06_gap_between_levels_at_gamma_ev": 2.163, "failures": [], "structure_from_the_learned_potential": {"cubic_cell_side_angstrom": 11.013, "positions_angstrom": {"Ga": [[7.121, 7.004, 7.69], [0.068, 9.753, 2.279]], "In": [[4.599, 8.482, 4.479], [0.639, 7.763, 10.136], [6.553, 0.331, 5.861], [10.223, 7.585, 7.308], [0.342, 3.115, 3.685], [8.876, 5.788, 10.441], [5.669, 7.572, 10.722], [4.717, 2.139, 8.346], [6.122, 2.867, 3.155], [3.102, 0.32, 3.476], [8.138, 8.571, 4.364], [0.209, 4.68, 7.975], [8.63, 2.104, 9.44], [8.802, 5.507, 4.811], [8.813, 9.323, 10.776], [8.677, 0.684, 3.324], [3.735, 7.301, 8.078], [5.096, 5.34, 5.676], [2.917, 4.882, 2.997], [3.318, 10.484, 6.799], [2.766, 3.266, 6.08], [3.963, 2.34, 0.66], [5.898, 10.742, 1.796], [6.062, 4.419, 10.306], [8.685, 3.472, 1.626], [9.827, 2.272, 6.276], [1.65, 6.926, 5.313], [6.115, 10.226, 9.43], [2.801, 7.975, 1.781], [3.061, 10.382, 10.301], [0.388, 1.166, 0.667], [7.268, 3.67, 7.336], [6.14, 5.914, 2.4], [1.202, 1.485, 8.506], [9.061, 10.506, 7.8], [0.166, 10.493, 5.271]], "O": [[2.091, 10.444, 8.49], [2.394, 2.962, 4.019], [1.298, 0.142, 2.382], [8.415, 7.195, 6.338], [2.996, 1.634, 7.379], [3.122, 6.999, 3.758], [2.258, 1.285, 10.761], [9.97, 5.07, 1.121], [2.999, 5.378, 6.111], [8.049, 9.878, 6.093], [4.6, 1.388, 2.51], [4.59, 6.959, 1.411], [5.452, 6.99, 6.931], [8.042, 1.447, 7.176], [7.171, 8.286, 9.058], [0.379, 8.553, 5.913], [1.571, 6.421, 0.661], [10.102, 9.005, 8.934], [6.756, 9.345, 0.431], [7.601, 4.53, 3.044], [1.788, 9.125, 0.278], [10.391, 2.364, 2.01], [5.584, 3.727, 1.229], [2.102, 0.091, 5.206], [5.336, 0.156, 7.727], [6.309, 7.346, 4.048], [10.304, 6.295, 9.046], [3.232, 8.358, 6.262], [4.459, 5.983, 9.775], [6.57, 2.698, 9.056], [9.922, 7.656, 0.464], [4.749, 10.499, 5.145], [7.113, 4.873, 5.763], [9.346, 3.575, 7.934], [4.411, 8.849, 9.513], [4.05, 9.58, 2.603], [7.123, 10.19, 3.404], [0.842, 8.156, 2.719], [7.037, 6.151, 0.426], [1.409, 3.842, 9.4], [10.018, 10.524, 0.996], [9.287, 6.982, 3.464], [10.737, 0.454, 7.112], [0.87, 5.325, 3.417], [9.837, 9.855, 3.703], [2.709, 4.006, 1.136], [7.187, 1.814, 4.589], [4.904, 0.378, 10.868], [8.082, 11.008, 9.595], [0.046, 5.926, 6.307], [1.974, 6.629, 8.925], [10.36, 1.279, 4.49], [4.116, 3.432, 9.872], [7.288, 5.46, 8.726], [8.242, 3.734, 10.665], [4.875, 4.618, 3.708], [9.764, 3.757, 4.8], [4.98, 3.396, 6.645], [10.572, 1.466, 9.79], [0.804, 2.982, 6.821], [7.515, 1.599, 1.843]], "Sn": [[2.644, 5.058, 10.373], [10.812, 6.525, 2.111]]}}, "structure_relaxed_by_dft": {"cubic_cell_side_angstrom": 10.994, "positions_angstrom": {"Ga": [[7.115, 6.995, 7.674], [0.077, 9.717, 2.283]], "In": [[4.596, 8.488, 4.459], [0.632, 7.753, 10.117], [6.54, 0.335, 5.835], [10.217, 7.579, 7.299], [0.361, 3.09, 3.695], [8.86, 5.78, 10.422], [5.654, 7.558, 10.704], [4.709, 2.122, 8.338], [6.122, 2.866, 3.144], [3.096, 0.361, 3.483], [8.129, 8.549, 4.374], [0.198, 4.671, 7.938], [8.609, 2.107, 9.448], [8.821, 5.501, 4.829], [8.787, 9.311, 10.772], [8.68, 0.659, 3.285], [3.716, 7.295, 8.052], [5.096, 5.354, 5.655], [2.929, 4.868, 2.973], [3.308, 10.461, 6.788], [2.772, 3.26, 6.068], [3.955, 2.333, 0.649], [5.883, 10.726, 1.803], [6.052, 4.415, 10.288], [8.689, 3.469, 1.638], [9.794, 2.259, 6.254], [1.644, 6.909, 5.277], [6.099, 10.22, 9.416], [2.802, 7.964, 1.782], [3.04, 10.36, 10.288], [0.383, 1.153, 0.672], [7.242, 3.645, 7.309], [6.146, 5.915, 2.406], [1.192, 1.487, 8.492], [9.039, 10.491, 7.8], [0.163, 10.471, 5.269]], "O": [[2.073, 10.417, 8.477], [2.422, 2.923, 4.002], [1.301, 0.141, 2.382], [8.413, 7.206, 6.32], [2.99, 1.629, 7.366], [3.142, 6.973, 3.747], [2.245, 1.284, 10.734], [9.979, 5.051, 1.103], [2.994, 5.371, 6.106], [8.024, 9.858, 6.096], [4.602, 1.394, 2.504], [4.583, 6.936, 1.41], [5.44, 7.0, 6.92], [8.006, 1.441, 7.16], [7.164, 8.28, 9.051], [0.397, 8.536, 5.911], [1.581, 6.41, 0.656], [10.086, 8.994, 8.937], [6.733, 9.331, 0.445], [7.598, 4.528, 3.048], [1.757, 9.119, 0.295], [10.39, 2.364, 2.009], [5.561, 3.727, 1.222], [2.092, 0.089, 5.204], [5.322, 0.143, 7.703], [6.3, 7.333, 4.058], [10.282, 6.284, 9.027], [3.227, 8.35, 6.233], [4.448, 5.978, 9.751], [6.554, 2.686, 9.053], [9.908, 7.65, 0.484], [4.73, 10.514, 5.117], [7.114, 4.908, 5.776], [9.325, 3.562, 7.92], [4.392, 8.836, 9.497], [4.034, 9.581, 2.587], [7.103, 10.163, 3.415], [0.859, 8.121, 2.745], [7.035, 6.155, 0.434], [1.386, 3.827, 9.375], [9.969, 10.516, 1.03], [9.272, 6.96, 3.45], [10.712, 0.459, 7.11], [0.88, 5.301, 3.425], [9.819, 9.809, 3.71], [2.689, 3.986, 1.126], [7.2, 1.816, 4.571], [4.888, 0.394, 10.835], [8.06, 0.003, 9.596], [0.022, 5.914, 6.266], [1.955, 6.618, 8.89], [10.342, 1.262, 4.475], [4.091, 3.434, 9.838], [7.282, 5.447, 8.707], [8.221, 3.736, 10.664], [4.878, 4.608, 3.704], [9.737, 3.732, 4.768], [4.99, 3.384, 6.626], [10.542, 1.452, 9.782], [0.8, 2.98, 6.776], [7.505, 1.587, 1.821]], "Sn": [[2.634, 5.042, 10.341], [10.797, 6.5, 2.114]]}}, "run_times": ["r²SCAN response to a field in our DFT code, 4 runs (99 to 101 atoms): 27 to 33 s each on one H100."]}